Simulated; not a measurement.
{"formula": "CsTlRuF6", "space_group": "Imm2", "property": "orbital make-up of the electronic states", "method": {"name": "r²SCAN, with Löwdin's projections of the states", "program": "our DFT code", "known_error": "In our tests on 61 crystals, our DFT code and VASP agreed within 0.05 eV on a centre and 1 point on a share nine times in ten, but another choice of orbitals often changes a share by 10 to 60% of itself, and typically moves a centre by 0.1 eV, or by 0.3 for an early metal's d and 0.7 for a metal's p."}, "notes": ["Our DFT code projects the states on free atoms' orbitals, made orthogonal by Löwdin's method, and our own script averages over energy, so counts and shares are approximate.", "A shell's centre is the mean energy of the middle 80% of its filled states, over all its element's atoms, and its marks are the means around their 10% and 90% points. Its count includes its share of the bonds, so a formally empty shell has one too.", "What a shell has below the lowest energy that is counted, as in the 2s bands of N, O and F, is left out, so its count can be short.", "Energies are from the valence-band top, and states are counted down to −12 eV, or −17 for Cs 5p and Tl 6s. A shell may have gaps between its marks, so its centre is a mean and needn't be a level. Weight in a distant band can pull a mark far out, and the centre too.", "The shares of the highest filled and the lowest empty state are means over any states that are degenerate with them. Those within 0.3 eV can differ, since a flatter band nearby can outweigh that state.", "The rest of the states lies in shells that aren't named, such as most elements' outer s, or in no orbital, as between the atoms. Most metals' empty p shells aren't projected on, so their neighbours' counts and shares take in part of that weight.", "The empty d shell of Cs isn't projected on, so the other atoms' shares take in part of that weight.", "These states are calculated without spin–orbit coupling, which would split Cs 5p and Tl 6p.", "The remaining notes are on the crystal's structure and ground state.", "The magnetic orders were compared without spin–orbit coupling, which is strong on Ru, and can change which is lowest.", "r²SCAN can choose the wrong magnetic order, or give one to a crystal that really has none."], "caution": "The crystal's structure or ground state is in some doubt; see the notes after the results.", "values": {"filled_shells": {"Cs 5p": {"electrons_per_atom": 6.0, "centre_eV": -7.21, "lower_mark_eV": -7.6, "upper_mark_eV": -5.8}, "Tl 6s": {"electrons_per_atom": 1.9, "centre_eV": -3.62, "lower_mark_eV": -6.5, "upper_mark_eV": -2.1}, "Tl 6p": {"electrons_per_atom": 0.4, "centre_eV": -4.54, "lower_mark_eV": -7.1, "upper_mark_eV": -1.7}, "Ru 4d": {"electrons_per_atom": 5.6, "centre_eV": -4.01, "lower_mark_eV": -7.2, "upper_mark_eV": -0.2}, "F 2p": {"electrons_per_atom": 5.6, "centre_eV": -4.72, "lower_mark_eV": -6.7, "upper_mark_eV": -3.2}}, "shares_within_0.3_eV_of_the_valence_band_top_percent": {"Ru 4d": 70, "F 2p": 26, "Tl 6p": 1, "the rest": 2}, "shares_within_0.3_eV_of_the_conduction_band_bottom_percent": {"Ru 4d": 75, "F 2p": 23, "Tl 6p": 1, "the rest": 2}, "shares_of_the_highest_filled_state_percent": {"Ru 4d": 70, "F 2p": 27, "Tl 6p": 1, "Tl 6s": 1, "the rest": 1}, "shares_of_the_lowest_empty_state_percent": {"Ru 4d": 75, "F 2p": 22, "Tl 6p": 1, "the rest": 2}}, "structure": {"cell": {"a": 6.078, "b": 11.261, "c": 11.142}, "sites": [["Cs", "2a", 0, 0, 0], ["Cs", "2b", 0, 0.5, 0.1197], ["Tl", "4d", 0, 0.1712, 0.3501], ["Ru", "4d", 0, 0.2386, 0.7274], ["F", "4d", 0, 0.128, 0.6006], ["F", "4d", 0, 0.3451, 0.8589], ["F", "8e", 0.2335, 0.3283, 0.651], ["F", "8e", 0.236, 0.1486, 0.8062]], "relaxed_in": "r²SCAN", "starting_structure": "a calculated one from the Alexandria database"}, "ground_state": {"method": "r²SCAN", "program": "our DFT code", "energy_above_hull_meV_per_atom": 36, "magnetic_order": "antiferromagnetic", "kind_of_order_is_decided_in_this_method": false}, "notes_on_the_results": {"notes": ["The highest energy at which Cs 5p holds most of the states is −7.01 eV, with no empty range between that and the next filled states.", "The remaining notes are on the crystal's structure and ground state.", "The crystal's relaxation began in space group P312 with 9 atoms in the primitive cell, and didn't keep that symmetry.", "The magnetic order is undecided, since the lowest states are too close to rank with confidence.", "The pattern of the opposed spins is in doubt, since the order that was lowest in rougher runs seems to lack a change of structure by which the ground state gained.", "Without a U, the gap in r²SCAN of a compound with moments on an open d shell can be several times too narrow."]}, "run_times": {"this_property": ["Our DFT code, r²SCAN single point with density of states (36 atoms, 4×4×4 k-mesh, 7×7×7 k-mesh for the density of states, spin-polarised): 5.0 min on 16 vCPUs (AMD EPYC)."]}}